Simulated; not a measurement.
{"step": "HCHO* → HCO* + H*", "face": "CoSi₂(111)", "about": "Part of a network of reactions for the thermal atomic layer deposition of CoSi2 on itself. The slab was cut from the crystal at rev-vdW-DF2's lattice (a = 5.349 Å), and is 10.7 Å thick, with its lowest 50% of atoms held and Si outermost. In rev-vdW-DF2 it had the lowest surface energy of 18 endings of 9 low-index faces that aren't polar, each in its smallest cell, at chemical potentials midway between those of the film's equilibria with its two neighbouring solids. In rev-vdW-DF2's tests of this slab with Cl, CO and an adatom, a finer k-mesh than the energies' moved an energy of adsorption by up to 0.02 eV (1.6%), a wider cell (where the site was the same) by 0.01 eV (1.2%), and more held layers by 0.09 eV (7.5%), where the percentages are of those energies' mean size.", "method": "Plane-wave PAW DFT in our DFT code. rev-vdW-DF2 made the structures and vibrations, from starts that learned potentials proposed, and r²SCAN+rVV10, optB88-vdW and RPBE are single points on those structures. optB88-vdW is close kin to rev-vdW-DF2, so their agreement shows little, and RPBE has no dispersion, so it binds large fragments too weakly. A star marks what is adsorbed. Each fragment is alone in its cell on a clean face, where a film that grows is crowded and rough. Energies are electronic, with no zero-point energy unless they say so. The slab is Co36Si72, with its lowest 54 atoms held, in a cell of 1.12 nm² by 27.5 Å, with a dipole correction. Its k-mesh is 2×2 shifted for structures and 3×3 shifted for energies, which are extrapolated from a Gaussian smearing of 0.2 eV. Each energy had a search for lower electronic states. rev-vdW-DF2's also tested for a magnet, and the other methods have spin only where it found one. Wavenumbers are with the slab held still, so by the reduced mass the stretch of a bond to one of its atoms is too low, by up to about half where that atom is much the lighter. Reactants and products are each at their lowest found, and apart, from runs that aren't among those timed here. Free molecules and solids were relaxed in rev-vdW-DF2 too, in cells and meshes of their own, and each method has one cutoff for them and the slab. Atoms count as bonded within 1.22 times the sum of their covalent radii plus 0.1 Å, and hollows of different stacking aren't told apart.", "search": "The learned potential PET-MAD began 18 scans and 40 guesses with the bonds half made, and refined the lowest, which it also tried at 24 other places. Another learned potential climbed from 32 copies of the lowest tops. DFT tried 1 of the lowest paths, and a lower one may exist. Moves between sites and conformers are taken to be faster than the step. One calculator jumped between all these structures, which is the likely cause of any warning on its trajectory's energy.", "known_errors": ["Against 15 barriers of small molecules on Ru, Rh, Ir and NiAl, derived from measurements (three are those of functionals that match molecular beams, one of them RPBE), the mean absolute error was 0.41 eV (46% of the mean size) in rev-vdW-DF2, 0.50 (55%) in r²SCAN+rVV10, 0.35 (39%) in optB88-vdW and 0.16 (18%) in RPBE. On average rev-vdW-DF2 put the 7 from the gas 0.56 eV (77%) too low, the 5 splittings on the surface 0.29 eV (31%) too low and the 3 recombinations 0.28 eV (22%) too high. In rev-vdW-DF2, 29 differences between them of over 0.2 eV (0.87 on average) were 58% off, and 86% had the right sign. So rev-vdW-DF2 missed our pass mark (0.2 eV and 25%, with differences under 50% off and 85% right in sign). RPBE met it. Trends between faces are barely tested. No measured case had a halogen, a precursor or a large ligand, or was on Mo or a silicide.", "A random 162 steps were searched again on PET-MAD alone, about three times as hard and from another seed. In rev-vdW-DF2 its top was over 0.1 eV lower (about 14% of a typical barrier) in 24, and that much higher in 11. Only 10 of the lower ones were converged saddles that lead to the products, and those were at most 0.5 eV lower.", "As a test of the program alone, VASP made r²SCAN+rVV10 single points on the same structures for 1099 steps of smaller fragments without spin. Its barriers differed from our DFT code's by a mean 0.004 eV (0.6% of their mean size), and by at most 0.03."], "outcome": "The top is a saddle that was converged on DFT's forces, with a negative curvature along its mode. DFT relaxations from its two sides gave the structures before and after it. Those could stop at 0.05 eV/Å, so either may be a shelf and no true minimum.", "top_above_the_reactants_eV": {"rev-vdW-DF2": 0.67, "r²SCAN+rVV10": 0.66, "optB88-vdW": 0.76, "RPBE": 0.63, "range": "0.13 eV, 19% of their mean size (0.10 eV without RPBE)"}, "top_above_the_free_molecule_eV": {"rev-vdW-DF2": -0.56, "r²SCAN+rVV10": -0.83, "optB88-vdW": -0.47, "RPBE": 0.11, "range": "0.94 eV, 191% of their mean size (0.36 eV without RPBE)", "signs": "differ, but only by RPBE's"}, "reaction_energy_eV": {"rev-vdW-DF2": -0.05, "r²SCAN+rVV10": -0.14, "optB88-vdW": 0.07, "RPBE": -0.12, "range": "0.21 eV, of values near zero (0.21 eV without RPBE)", "signs": "differ"}, "rates": {"about": "By transition-state theory, at kT/h over the highest in free energy of the top and the two sides, with no tunnelling, diffusion or count of equivalent paths. Where two fragments meet, a constant is per site, and is to be multiplied by both coverages. The adsorbate's atoms vibrate harmonically on a rigid slab, with imaginary modes and those under 50 cm⁻¹ raised to that, which understates the entropy of what is loosely bound.", "°C": [200, 300, 400], "forward": {"rev-vdW-DF2_zero_point_change_to_the_top_eV": -0.15, "rev-vdW-DF2_prefactor_over_the_top_at_300_°C_per_s": "8.6e+12", "log10_rate_constant_per_s": {"rev-vdW-DF2": [7.3, 8.4, 9.1], "r²SCAN+rVV10": [7.4, 8.5, 9.2], "optB88-vdW": [6.3, 7.5, 8.4], "RPBE": [7.7, 8.7, 9.4], "range": [1.4, 1.2, 1.0], "range_without_RPBE": [1.1, 1.0, 0.8]}}, "backward": {"rev-vdW-DF2_zero_point_change_to_the_top_eV": -0.02, "rev-vdW-DF2_prefactor_over_the_top_at_300_°C_per_s": "6.3e+12", "log10_rate_constant_per_s": {"rev-vdW-DF2": [5.4, 6.7, 7.6], "r²SCAN+rVV10": [4.5, 6.0, 7.0], "optB88-vdW": [5.6, 6.8, 7.8], "RPBE": [5.0, 6.4, 7.4], "range": [1.1, 0.8, 0.8], "range_without_RPBE": [1.1, 0.8, 0.8]}}, "from_the_gas": {"about": "Of an ideal gas that is trapped at every collision, and then either leaves or takes this step, on 15 sites a nm².", "collisions_per_site_and_s_at_10_Pa": [15000.0, 13000.0, 12000.0], "log10_chance_per_collision": {"rev-vdW-DF2": [0.0, -0.1, -0.2], "r²SCAN+rVV10": [0.0, 0.0, 0.0], "optB88-vdW": [0.0, -0.2, -0.6], "RPBE": [-5.1, -4.9, -4.8], "range": [5.1, 4.9, 4.8], "range_without_RPBE": [0.0, 0.2, 0.6]}}}, "in_rev-vdW-DF2": {"apart": {"HCHO*": "C to 1 Si; O to 1 Co and 1 Si", "HCO*": "C to 1 Co and 1 Si; O to 1 Si", "H*": "H to 1 Co and 1 Si"}, "along_the_path": {"before": {"eV_against_the_top_on_the_structures_mesh": -0.6, "parting_C1–H3_Å": 1.1, "bonded": "C to 1 Co and 1 Si; O to 1 Si"}, "top": {"eV_against_the_top_on_the_structures_mesh": 0.0, "parting_C1–H3_Å": 1.57, "bonded": "C to 1 Co and 2 Si; H to 1 Si; O to 1 Si"}, "after": {"eV_against_the_top_on_the_structures_mesh": -0.46, "parting_C1–H3_Å": 2.69, "bonded": "C to 1 Co and 1 Si; H to 1 Si; O to 1 Si"}}, "at_the_top": {"bonds_to_the_slab_Å": {"C1–Co(s)": [1.93], "C1–Si(s)": [2.39, 2.42], "H3–Si(s)": [1.61], "O4–Si(s)": [1.77]}, "own_bonds_Å": {"C1–H2": 1.1, "C1–O4": 1.35}, "bader_charge_e": -1.24, "bader_charges_e": {"C1": 0.35, "H2": 0.07, "H3": -0.39, "O4": -1.26}, "work_function_eV": {"clean": 5.15, "with_it": 5.02}, "d_band_centre_of_the_bonded_atoms_when_clean_eV": -1.26, "largest_move_of_a_slab_atom_Å": 0.11, "wavenumbers_cm-1": "854i 160 244 350 453 588 731 1044 1088 1238 1636 2925", "structure_Å": "C1 0.00 0.00 1.26; H2 -0.75 0.01 2.07; H3 0.17 1.54 1.54; O4 1.15 -0.61 1.63; Co(s) -0.29 -0.15 -0.64; Si(s) 1.71 -1.22 0.06; Si(s) -0.18 2.05 0.05"}}, "notes": ["No barrier was sought between the gas and its adsorbed state."], "run_times": ["a search for a fragment's poses with the learned potential PET-MAD (112 atoms): 389 s on 16 vCPUs (AMD EPYC).", "a search for a step's saddles with the learned potential PET-MAD (112 atoms): 2,235 s on 16 vCPUs (AMD EPYC).", "rev-vdW-DF2 search for a saddle and its ends in our DFT code, with the learned potential PET-MAD choosing the steps (112 atoms): 515 s on 16 vCPUs (AMD EPYC).", "rev-vdW-DF2 relaxation of a slab in our DFT code (108 atoms): 32 s on 16 vCPUs (AMD EPYC).", "rev-vdW-DF2 single point on a slab in our DFT code, with a search for lower electronic states, 3 runs (108 to 112 atoms): 19 to 361 s each on 16 vCPUs (AMD EPYC).", "r²SCAN+rVV10 single point on a slab in our DFT code, with a search for lower electronic states, 2 runs (108 to 112 atoms): 115 to 216 s each on 16 vCPUs (AMD EPYC).", "optB88-vdW single point on a slab in our DFT code, with a search for lower electronic states, 2 runs (108 to 112 atoms): 45 to 92 s each on 16 vCPUs (AMD EPYC).", "RPBE single point on a slab in our DFT code, with a search for lower electronic states, 2 runs (108 to 112 atoms): 34 to 66 s each on 16 vCPUs (AMD EPYC).", "searches for saddles and their ends with a learned potential, and not DFT (112 atoms): 13 s on one shared H100.", "rev-vdW-DF2 force constants of an adsorbate by finite differences in our DFT code (112 atoms): 426 s on 16 vCPUs (AMD EPYC)."]}